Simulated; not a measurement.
{"subject": "A step of wet etching: the Ga–O bond of Ga(OH)₂(H₂O)–OSi(OH)₃, attacked in water by H₃O⁺ (hydrolysis), with 3 further water molecules", "context": "The cluster is a free molecule that stands for one site of a silicate of Ga, with no lattice to hold it. A metal starts with at most four neighbours here, fewer than it has in many solids, and so may react far more easily than its film. Its levels include its uptake of water, which is taken to be fast, so they aren't like for like with a nonmetal's. It can take up only the case's own few waters, which it shares with any second metal, so it may still have too few. The etchant is met in acid baths. Clusters and etchants are crossed systematically, so this needn't be a workable etch, and one step's rate isn't a film's etch rate.", "cluster_smiles": "O[Si](O)(O)[O:2][Ga:1]([OH])([OH])<-[OH2]", "etchant_smiles": "[OH3+:3]", "numbered_atoms": "1 is the centre, 2 leaves it, and 3 or an atom like it attacks. Protons on N, O, S and halogens are free to move, so the names are of the starting forms.", "total_charge": 1, "method": {"search": "A learned potential (OrbMol-v2), with a correction for the solvent that we fitted to DFT, searched at random for the complexes, intermediates and saddles, with protons passing directly or by way of the other molecules. It kept only paths on which the named etchant breaks the named bond, though a water may bind the centre too, and which leave the cluster's other bonds whole. So an attack by another of the molecules, on another bond or on a capping group may be faster. It also left out structures with a further bridge to a metal, which can be much lower. Most of that search ran on a quicker network that we taught to copy the potential, which then refined the lowest. A second search tried more of the waters on each metal, and other ways of sharing them and their protons, at the minima and saddles of the likelier paths, and a third did so again at those that then seemed to decide the barrier. DFT converged those that seemed clearly lower, and ωB97M-V chose among them. B3LYP-D4 binds each of a metal's ligands about 10 kJ/mol more weakly than ωB97M-V. That, and its liking for H₃O⁺, were then allowed for in choosing those forms, the paths and the side wells. All structures are closed shells, so no path by way of radicals, or of the solid's own electrons and holes, was searched.", "structures_and_vibrations": "B3LYP-D4 in PySCF, in a C-PCM continuum of water with SMD's radii (but at least 2 Å for metals), then converged the lowest candidates, followed each saddle downhill to both its ends by relaxations in short steps, and gave the vibrations, by differences of its forces. Its basis is def2-SVP on H to F, and def2-TZVP on heavier atoms without the main groups' f functions, with diffuse functions on N, chalcogens and halogens. Every structure, vibration and energy here is from DFT or beyond. ", "energies": "Final energies are single points by PySCF, in the def2-TZVPD basis with density fitting, in SMD's continuum of water at 25 °C, with SMD18's radii for Br and I and at least 2 Å for each metal. Elements past Kr have def2's scalar-relativistic core potentials, and there is no other relativity, no spin–orbit coupling and no counterpoise correction. The second continuum is C-PCM, with 1.2 times the van der Waals radii (1.32 Å for H, and at least 2.4 Å for metals) and no surface tensions. The values in a vacuum are on the same structures. There most ions with two or more negative charges don't bind their last electrons, which only the basis holds in. CCSD(T) is a composite estimate of its basis limit in a vacuum, with ωB97M-V's solvation energy added: Hartree–Fock in quadruple zeta, MP2's correlation extrapolated from triple and quadruple zeta (both by PySCF), and Psi4's DLPNO-CCSD(T) less its local MP2 in triple zeta, with its normal cut-offs, but for a tight one on pairs and looser ones on triples. The bases are jun-cc-pV(n+d)Z for H, B to F and Al to Cl, cc-pwCVnZ for the d block, and aug-cc-pwCVnZ less its highest diffuse shell for the heavier p block, with core potentials from Cu on. The d block's outer cores and the heavier p block's d shells are correlated, and other cores are frozen. On 14 small reactions of ours, the local approximation was 0.014 eV (0.6% of their mean size) from canonical CCSD(T) on average, and at most 0.04 eV (3%), and bound every complex a little too weakly.", "charges_and_bond_orders": "Charges, Wiberg's bond orders (both in intrinsic atomic orbitals) and frontier levels are ωB97M-V's in SMD. Atoms are numbered by their lines in that point's own structure, and angles are in degrees.", "free_energies": "A free energy adds to each method's energy the zero-point and thermal terms of a rigid rotor and harmonic oscillator, with Grimme's free-rotor entropy for soft modes, at 1 mol/L. Each state is the lowest arrangement that was found for it, with no symmetry number or entropy of conformers, so values are for one bond. Changes of conformer and of hydrogen bonds, the moves of protons away from an intermediate's centre or within the reactants' and products' complexes, and a metal's uptake of water are all taken to be fast.", "barriers_and_rates": "The barrier is the largest rise in free energy along the path, from the separate reactants, their complex, or any intermediate that is reached before that rise's top. B3LYP-D4, with estimated thermal terms, judges which minima off the path are so reached. But where such a minimum seemed deep enough to raise the barrier, and its way in lay within about 30 kJ/mol of that top, ωB97M-V at 25 °C settles it for all methods. Every method's barrier is along the path that is lowest by ωB97M-V, which needn't be its own lowest. Rates are Eyring's, with no tunnelling or recrossing. The continuum is that of pure water at 25 °C at every temperature, which is a rough stand-in for a hot or concentrated bath, and its own entropy is counted in the energy. Bringing molecules together costs a gas's entropy here, so a barrier from the separate reactants probably grows too fast with temperature, by roughly 15 kJ/mol in 100 K, and these rates give no reliable activation energy."}, "known_errors": "These calculations missed their check against measurements, in every method. On 31 measured rates of molecules in water, ωB97M-V's barriers are 13 kJ/mol (17%) off on average, which is over a hundredfold in rate. It orders 49 of 53 clearly different pairs of molecules' rates rightly, but its differences are about as far off as the measured ones are large. Against 19 etch rates of Si, Ge and their compounds, each taken as one site's barrier, it's 27 kJ/mol (30%) off, and orders only 16 of 21 clear pairs rightly, so it doesn't predict selectivities. Its 22 activation energies are 30 kJ/mol (51%) too low on average. No molecule tested an oxidation, fluoride's attack on Si, or any bond of Si or Ge but Si–O, and nothing tested HfO₂, ZrO₂, a low-k film or any III–V compound but AlN. For metals, ωB97M-V's barriers are 15 kJ/mol (29%) too low on average for eight exchanges on dissolved Al and Ga. Against nine etch rates of metals' oxides they are 44 (54%) too low, and order only 8 of 14 clear pairs rightly. Water's own path also runs in such a bath, so a barrier above water's doesn't mean that this etchant slows the step. In our own tests, three new searches in place of the one, with an earlier and less thorough way of following them up, moved 102 barriers by 4 kJ/mol (6%) on average, 13 of them by over 10, and by at most 26. Converging and vibrating the structures again in a triple-zeta basis on every atom moved 21 smaller cases' barriers by 1.2 kJ/mol (1.4%) on average, and by at most 4. The forces leave out the grid's response. Adding it, on a finer grid, moved 34 structures' free energies by 0.3 kJ/mol on average (0.4% of a typical barrier), and by at most 3.", "separate_reactants": {"about": "The zero of every level is the cluster alone at 1 mol/L, and the etchant together with its waters at 1 mol/L, each in the continuum. Its metal has taken up no more water there, so the other levels include any that it then binds.", "cluster": {"centre": "Ga6", "centre's_charge": 1.41, "centre's_neighbours": [{"atoms": "Ga6–O5", "group": "O(Si), which leaves", "length_ang": 1.839, "bond_order": 0.61, "charge": -1.03, "hydrogen_bonds_accepted": 0}, {"atoms": "Ga6–O7", "group": "OH", "length_ang": 1.827, "bond_order": 0.72, "charge": -0.93, "hydrogen_bonds_accepted": 0, "angle_from_the_leaving_atom": 117}, {"atoms": "Ga6–O8", "group": "OH", "length_ang": 1.824, "bond_order": 0.72, "charge": -0.93, "hydrogen_bonds_accepted": 0, "angle_from_the_leaving_atom": 110}, {"atoms": "Ga6–O9", "group": "OH₂", "length_ang": 2.008, "bond_order": 0.38, "charge": -0.69, "hydrogen_bonds_accepted": 0, "angle_from_the_leaving_atom": 99}], "highest_filled_eV": -11.0, "lowest_empty_eV": 0.36}, "etchant_with_its_waters": {"molecules": "H₃O⁺ + 3 H₂O", "highest_filled_eV": -12.24, "imaginary_modes_counted_as_real_per_cm": ["30i"]}}, "mechanism": "hydrolysis, in which the metal's uptake of water isn't counted as a step of its own", "lowest_path_found": [{"point": "the reactants' complex", "molecules": "GaSiH₁₂O₉⁺ + 2 H₂O", "free_energy_at_25_C_kJ_per_mol": {"ωB97M-V": -14.4, "PBE0-D3(BJ)": -2.2, "r²SCAN-D4": -15.9, "LC-ωPBE-D3(BJ)": -1.4, "ωB97M-V in C-PCM": -27.8}, "energy_without_thermal_terms_by_ωB97M-V_kJ_per_mol": -94.1, "centre": "Ga6", "centre's_charge": 1.31, "centre's_neighbours": [{"atoms": "Ga6–O5", "group": "O(Si), which leaves", "length_ang": 1.879, "bond_order": 0.56, "charge": -1.03, "hydrogen_bonds_accepted": 0}, {"atoms": "Ga6–O7", "group": "OH", "length_ang": 1.869, "bond_order": 0.65, "charge": -0.95, "hydrogen_bonds_accepted": 0, "angle_from_the_leaving_atom": 176}, {"atoms": "Ga6–O8", "group": "OH₂", "length_ang": 2.114, "bond_order": 0.33, "charge": -0.69, "hydrogen_bonds_accepted": 0, "angle_from_the_leaving_atom": 91}, {"atoms": "Ga6–O9", "group": "OH₂", "length_ang": 2.067, "bond_order": 0.35, "charge": -0.7, "hydrogen_bonds_accepted": 0, "angle_from_the_leaving_atom": 91}, {"atoms": "Ga6–O10", "group": "OH₂", "length_ang": 2.123, "bond_order": 0.31, "charge": -0.68, "hydrogen_bonds_accepted": 0, "angle_from_the_leaving_atom": 87}, {"atoms": "Ga6–O12", "group": "OH₂", "length_ang": 2.042, "bond_order": 0.36, "charge": -0.7, "hydrogen_bonds_accepted": 0, "angle_from_the_leaving_atom": 89}]}, {"point": "saddle 1", "what": "Between the two ends of its descents, Ga6–O5 breaks.", "unstable_mode_per_cm": "55i", "that_mode_mostly_changes": ["O5–Ga6"], "free_energy_at_25_C_kJ_per_mol": {"ωB97M-V": 22.2, "PBE0-D3(BJ)": 18.9, "r²SCAN-D4": 14.6, "LC-ωPBE-D3(BJ)": 27.2, "ωB97M-V in C-PCM": 15.9}, "energy_without_thermal_terms_by_ωB97M-V_kJ_per_mol": -58.8, "centre": "Ga6", "centre's_charge": 1.4, "centre's_neighbours": [{"atoms": "Ga6–O5", "group": "OH(Si), which leaves", "length_ang": 2.65, "bond_order": 0.13, "charge": -0.87, "hydrogen_bonds_accepted": 0}, {"atoms": "Ga6–O7", "group": "OH", "length_ang": 1.832, "bond_order": 0.69, "charge": -0.87, "hydrogen_bonds_accepted": 1, "angle_from_the_leaving_atom": 81}, {"atoms": "Ga6–O8", "group": "OH", "length_ang": 1.828, "bond_order": 0.69, "charge": -0.87, "hydrogen_bonds_accepted": 1, "angle_from_the_leaving_atom": 80}, {"atoms": "Ga6–O9", "group": "OH₂", "length_ang": 1.962, "bond_order": 0.44, "charge": -0.7, "hydrogen_bonds_accepted": 0, "angle_from_the_leaving_atom": 173}, {"atoms": "Ga6–O11", "group": "OH₂", "length_ang": 1.928, "bond_order": 0.47, "charge": -0.71, "hydrogen_bonds_accepted": 0, "angle_from_the_leaving_atom": 80}]}, {"point": "the products' complex", "molecules": "GaH₈O₅⁺ + SiH₄O₄ + 2 H₂O", "free_energy_at_25_C_kJ_per_mol": {"ωB97M-V": 1.3, "PBE0-D3(BJ)": 2.3, "r²SCAN-D4": -4.2, "LC-ωPBE-D3(BJ)": 8.0, "ωB97M-V in C-PCM": 10.0}, "energy_without_thermal_terms_by_ωB97M-V_kJ_per_mol": -82.7, "centre": "Ga6", "centre's_charge": 1.38, "centre's_neighbours": [{"atoms": "Ga6–O5", "group": "OH(Si), which leaves", "length_ang": 3.875, "bond_order": 0, "charge": -0.95, "hydrogen_bonds_accepted": 0}, {"atoms": "Ga6–O7", "group": "OH", "length_ang": 1.833, "bond_order": 0.72, "charge": -0.93, "hydrogen_bonds_accepted": 0}, {"atoms": "Ga6–O8", "group": "OH₂", "length_ang": 2.077, "bond_order": 0.35, "charge": -0.69, "hydrogen_bonds_accepted": 0}, {"atoms": "Ga6–O10", "group": "OH₂", "length_ang": 1.977, "bond_order": 0.41, "charge": -0.69, "hydrogen_bonds_accepted": 0}, {"atoms": "Ga6–O11", "group": "OH₂", "length_ang": 2.061, "bond_order": 0.36, "charge": -0.69, "hydrogen_bonds_accepted": 0}, {"atoms": "Ga6–O12", "group": "OH", "length_ang": 1.85, "bond_order": 0.64, "charge": -0.87, "hydrogen_bonds_accepted": 1}]}], "barrier": {"at_25_C_kJ_per_mol": {"ωB97M-V": 36.6, "PBE0-D3(BJ)": 21.2, "r²SCAN-D4": 30.5, "LC-ωPBE-D3(BJ)": 28.6, "ωB97M-V in C-PCM": 43.8}, "range_over_the_methods_kJ_per_mol": 22.6, "that_range_as_percent_of_ωB97M-V's_barrier": 62, "by_ωB97M-V_it_runs": "from the reactants' complex to saddle 1", "its_parts_by_ωB97M-V_kJ_per_mol": {"energy_in_a_vacuum": 47.1, "the_continuum": -11.7, "zero_point_energy": -2.9, "thermal_enthalpy": -5.3, "minus_T_times_entropy": 9.4}, "the_same_rise_by_the_structures'_B3LYP-D4_kJ_per_mol": 27.6}, "rates": [{"celsius": 25, "barrier_by_ωB97M-V_kJ_per_mol": 36.6, "log10_of_the_rate_per_second_with_1_mol_per_L_of_etchant": {"ωB97M-V": 6.4, "PBE0-D3(BJ)": 9.1, "r²SCAN-D4": 7.4, "LC-ωPBE-D3(BJ)": 7.8, "ωB97M-V in C-PCM": 5.1}}, {"celsius": 80, "barrier_by_ωB97M-V_kJ_per_mol": 38.5, "log10_of_the_rate_per_second_with_1_mol_per_L_of_etchant": {"ωB97M-V": 7.2, "PBE0-D3(BJ)": 8.1, "r²SCAN-D4": 8.1, "LC-ωPBE-D3(BJ)": 6.9, "ωB97M-V in C-PCM": 6.1}}, {"celsius": 160, "barrier_by_ωB97M-V_kJ_per_mol": 54.5, "log10_of_the_rate_per_second_with_1_mol_per_L_of_etchant": {"ωB97M-V": 6.4, "PBE0-D3(BJ)": 6.8, "r²SCAN-D4": 7.3, "LC-ωPBE-D3(BJ)": 5.8, "ωB97M-V in C-PCM": 7.1}}], "net_reaction": {"about": "That bond's reaction with the neutral reagent, between separate molecules in the continuum with no explicit water, each at 1 mol/L but for water, which is pure. Against eight measured equilibria, ωB97M-V's net reactions are 28 kJ/mol (109%) too favourable for the four in which HF replaces a borate's OH, and 6 (47%) off on average for the rest.", "smiles": "O + O[Si](O)(O)[O][Ga]([OH])([OH])<-[OH2] >> O[Si](O)(O)O + [OH][Ga]([OH])([OH])<-[OH2]", "free_energy_at_25_C_kJ_per_mol": {"ωB97M-V": 10.3, "PBE0-D3(BJ)": 12.4, "r²SCAN-D4": 11.9, "LC-ωPBE-D3(BJ)": 12.1, "CCSD(T)": 10.4, "ωB97M-V in C-PCM": 16.5}, "energy_without_thermal_terms_by_ωB97M-V_kJ_per_mol": 36.3}, "starts_in_the_search": 11518, "series": ["M(OH)₂(H₂O)–OSi(OH)₃, in which what changes is the element M", "Ga(OH)₂(H₂O)–OSi(OH)₃ with each etchant"], "structures_ang": {"the separate cluster": ["O 2.175 2.097 0.348", "Si 1.292 0.785 0.771", "O 1.664 0.654 2.360", "O 1.770 -0.565 -0.073", "O -0.274 0.920 0.463", "Ga -1.566 0.011 -0.479", "O -2.852 -0.854 0.489", "O -2.176 1.030 -1.864", "O -0.407 -1.412 -1.295", "H 2.099 2.431 -0.558", "H 1.258 -0.062 2.871", "H 2.695 -0.855 -0.067", "H -2.488 -1.242 1.300", "H -3.017 0.698 -2.213", "H 0.519 -1.312 -0.933", "H -0.692 -2.325 -1.120"], "the reactants' complex": ["O -0.044 -2.793 0.738", "Si -0.010 -2.010 -0.718", "O -0.943 -2.918 -1.718", "O 1.527 -1.928 -1.326", "O -0.498 -0.522 -0.473", "Ga -0.904 0.719 0.878", "O -1.393 1.996 2.153", "O -0.960 -0.826 2.319", "O 1.108 0.989 1.270", "O -2.948 0.310 0.477", "O 0.912 1.990 -2.376", "O -0.958 2.183 -0.545", "O 2.638 0.503 -0.858", "H 0.011 -3.758 0.798", "H -0.934 -2.721 -2.667", "H 1.969 -2.733 -1.634", "H -1.688 1.585 2.977", "H -0.412 -0.641 3.100", "H 1.734 0.853 0.502", "H 1.308 1.858 1.652", "H -0.625 -1.677 1.939", "H -3.534 0.429 1.244", "H -3.123 -0.586 0.142", "H 1.642 1.515 -1.911", "H 1.289 2.839 -2.652", "H -0.942 3.078 -0.170", "H -0.238 2.146 -1.250", "H 3.605 0.556 -0.815", "H 2.411 -0.434 -1.076"], "saddle 1": ["O 0.064 -3.064 3.589", "Si 0.387 -2.505 2.098", "O 0.637 -3.720 1.055", "O 1.651 -1.457 2.227", "O -0.789 -1.572 1.418", "Ga -0.062 -0.590 -0.934", "O 0.390 -2.345 -1.204", "O -1.786 0.013 -0.865", "O 0.579 0.307 -2.557", "O 0.386 2.549 1.122", "O 1.205 0.307 0.208", "O -1.702 2.671 -0.592", "O 0.207 2.840 -2.507", "H -0.562 -3.796 3.704", "H 0.597 -3.389 0.113", "H 2.517 -1.751 2.548", "H 1.133 -2.427 -1.823", "H -2.297 -0.442 -0.179", "H 0.229 -0.058 -3.387", "H 0.434 1.327 -2.588", "H 1.008 3.269 0.934", "H -0.414 2.733 0.566", "H -1.134 -0.810 1.911", "H 1.515 -0.242 0.974", "H 0.900 1.218 0.584", "H -2.562 3.110 -0.512", "H -1.874 1.692 -0.671", "H -0.554 2.927 -1.879", "H -0.104 3.202 -3.352"], "the products' complex": ["O -0.611 0.509 2.815", "Si -1.849 0.956 1.860", "O -2.884 1.667 2.909", "O -2.544 -0.361 1.122", "O -1.475 1.976 0.661", "Ga -0.067 -0.665 -1.801", "O -0.224 -1.646 -3.341", "O 1.991 -0.440 -1.970", "O 2.903 1.287 -0.118", "O 0.301 -1.731 -0.177", "O -2.083 -0.920 -1.453", "O -0.301 1.148 -1.513", "O 1.646 -0.409 1.602", "H 2.499 -1.266 -1.921", "H -3.727 2.001 2.568", "H -2.344 -0.747 -0.507", "H -0.489 -2.069 0.278", "H 2.172 0.253 1.087", "H 3.859 1.441 -0.055", "H 2.502 2.169 -0.197", "H 2.395 0.186 -1.308", "H 0.517 1.655 -1.618", "H 0.864 -1.265 0.528", "H 2.277 -0.895 2.155", "H -2.422 -1.801 -1.682", "H -1.020 1.642 -0.176", "H 0.622 -1.716 -3.807", "H 0.226 0.188 2.399", "H -2.734 -1.146 1.658"]}, "run_times": ["search by a learned potential (OrbMol-v2) plus a model of solvation (29 atoms): 582 s on 32 vCPUs (AMD EPYC).", "convergence of saddles, with the descents to their ends, by B3LYP-D4 in C-PCM water, in PySCF (29 atoms): 652 s on 16 vCPUs (AMD EPYC).", "relaxation of the lowest candidates by B3LYP-D4 in C-PCM water, in PySCF, 4 runs (29 atoms): 177 to 620 s each on 16 vCPUs (AMD EPYC, Intel Xeon).", "search by a learned potential (OrbMol-v2) plus a model of solvation, 5 runs (13 to 29 atoms): 116 to 988 s each on 16 vCPUs (AMD EPYC, Intel Xeon).", "vibrations by B3LYP-D4 in C-PCM water, in PySCF, 5 runs (29 atoms): 787 to 981 s each on 32 vCPUs (AMD EPYC, Intel Xeon).", "def2-TZVPD single points in PySCF, in four functionals in SMD water, and in ωB97M-V also in C-PCM and a vacuum, 5 runs (29 atoms): 792 to 1,244 s each on 8 vCPUs (AMD EPYC, Intel Xeon).", "relaxation of the lowest candidates by B3LYP-D4 in C-PCM water, in PySCF (16 atoms): 218 s on 8 vCPUs (AMD EPYC).", "vibrations by B3LYP-D4 in C-PCM water, in PySCF (16 atoms): 233 s on 16 vCPUs (AMD EPYC).", "relaxation of the lowest candidates by B3LYP-D4 in C-PCM water, in PySCF, 4 runs (3 to 13 atoms): 17 to 134 s each on 4 vCPUs (AMD EPYC).", "vibrations by B3LYP-D4 in C-PCM water, in PySCF, 4 runs (3 to 13 atoms): 7 to 166 s each on 4 vCPUs (AMD EPYC, Intel Xeon).", "search by a learned potential (OrbMol-v2) plus a model of solvation, 3 runs (3 to 10 atoms): 10 to 220 s each on 4 vCPUs (AMD EPYC).", "def2-TZVPD single points in PySCF, in four functionals in SMD water, and in ωB97M-V also in C-PCM and a vacuum, 5 runs (3 to 16 atoms): 18 to 348 s each on 4 vCPUs (AMD EPYC, Intel Xeon)."]}